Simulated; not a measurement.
{"formula": "Ti2Co2Zn", "space_group": "P4/mbm", "property": "magnetic ground state among collinear orders", "method": {"name": "r²SCAN", "program": "dft", "known_error": "On metals of V to Ni other than oxides and halides in our tests, it told rightly whether a magnet has a net moment or is an antiferromagnet in 82 of 96, made strong magnets' net moments 14% too large on average, and gave moments to 13 of 22 that have no magnetic order. Its competing phases and elements may have used any of our builds. Put on one zero, their energies agreed within 0.13 meV per atom in nine of ten, but about one magnetic run in fifty ended in another state."}, "notes": ["The moments are spins alone, and a site's is that within a sphere whose radius is about 0.4 of its atom's shortest bond.", "r²SCAN puts the magnetic metals Cr, Fe and Co too low in energy beside many of their compounds, so one that has been made can seem unstable, most of all where that element is among its competing phases.", "Plain r²SCAN's moments in the antiferromagnetic metals that we tested were about right where the measured ones are large, but 1 to 2 μB too high where those are about 2 μB or less. Plain r²SCAN also gives moments, small or large, to many metals that have no magnetic order."], "caution": "Some of these results are doubtful; see the notes after them.", "structure": {"cell": {"a": 6.807, "c": 2.908}, "sites": [["Ti", "4g", 0.1623, 0.6623, 0], ["Co", "4h", 0.3635, 0.8635, 0.5], ["Zn", "2b", 0, 0, 0.5]], "relaxed_in": "r²SCAN", "starting_structure": "a calculated one from the Alexandria database"}, "values": {"magnetic_order": "antiferromagnetic", "kind_of_order_is_decided_in_this_method": true, "net_moment_μB_per_formula_unit": 0.0, "site_moments_μB": {"Co": [0.74, -0.74]}, "list_of_orders": [{"order": "the ground state's order (spins opposed in none of the Co–Co pairs at 2.61 Å, none at 2.91 Å, all at 3.73 Å and none at 5.28 Å)", "energy_meV_per_magnetic_atom": -10.1}, {"order": "spins opposed in all of the Co–Ti pairs at 2.42 Å, half of the Co–Co pairs at 2.61 Å, none at 2.91 Å, half at 3.73 Å and half at 5.28 Å", "energy_meV_per_magnetic_atom": -3.9}, {"order": "spins opposed in all of the Co–Co pairs at 2.61 Å, none at 2.91 Å, half at 3.73 Å and all at 5.28 Å (0.1 μB on Ti)", "energy_meV_per_magnetic_atom": -2.2}, {"order": "parallel spins (0.2 μB on Ti and 0.6 μB on Co)", "energy_meV_per_magnetic_atom": 0}]}, "ground_state": {"method": "r²SCAN", "program": "dft", "energy_above_hull_meV_per_atom": 143}, "notes_on_the_results": {"notes": ["By their coarse meshes of k-points, the list's energies can be several meV off.", "Spins are parallel out to 2.91 Å, and opposed in all of the Co–Co pairs at 3.74 Å and in none at 3.92 Å. The spins form (100) layers 1.6 to 1.9 Å apart, two up and two down.", "This is the lowest state found from 12 collinear starts. The list's distances and energies, per Co, are from rougher runs with fewer k-points, on the structure relaxed from parallel spins. With the two compared states relaxed and with the full k-points, this state lies 10.2 meV per Co below parallel spins. The list leaves out further states, from −0.7 up."]}}